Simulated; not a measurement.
{"formula": "KIO4", "space_group": "I4_1/a", "property": "electronic permittivity and Born charges", "method": {"name": "HSE06 perturbation theory, with the ions held, on the structure from r²SCAN", "program": "dft", "known_error": "In our tests of HSE06 on 19 crystals without moments, the electronic permittivity was typically 2% from the measured one, and at worst 35% too low."}, "notes": ["The indices and the reflectance, at normal incidence, hold well below the gap and above the vibrations, and the polarisability is by Clausius and Mossotti's relation. A single permittivity is a mean over directions, and the single index and the reflectance follow from the mean electronic permittivity. The principal indices are listed lowest first, and the birefringence is their spread.", "Tensors have x along a and y in the plane of a and b, and a Born tensor is that of the atom at its site's listed position, with a row for each direction of the field.", "The structure's stability wasn't tested in HSE06.", "The values leave out spin–orbit coupling.", "The remaining notes are on the crystal's structure and ground state.", "The gap in r²SCAN is typically 20 to 30% too narrow, by our tests."], "structure": {"origin_choice": 2, "cell": {"a": 5.746, "c": 12.481}, "sites": [["K", "4a", 0, 0.25, 0.125], ["I", "4b", 0, 0.25, 0.625], ["O", "16f", 0.1334, 0.0314, 0.7046]], "relaxed_in": "r²SCAN", "starting_structure": "a calculated one from the Materials Project"}, "values": {"electronic_permittivity": 2.55, "refractive_index": 1.6, "principal_refractive_indices": [1.59, 1.59, 1.615], "birefringence": 0.025, "reflectance_below_the_gap": 0.053, "electronic_polarisability_Å3_per_formula_unit": 8.4, "electronic_permittivity_tensor": [[2.53, 0, 0], [0, 2.53, 0], [0, 0, 2.61]], "born_charges_e": [{"site": "K", "mean": 1.31, "tensor": [[1.35, -0.06, 0], [0.06, 1.35, 0], [0, 0, 1.25]]}, {"site": "I", "mean": 3.37, "tensor": [[3.18, 0.12, 0], [-0.12, 3.18, 0], [0, 0, 3.75]]}, {"site": "O", "mean": -1.17, "tensor": [[-1.08, 0.18, -0.23], [0.21, -1.19, 0.2], [-0.2, 0.24, -1.25]]}]}, "measured": ["The measured refractive index is 1.648, for light polarised along c, on a powder (Swanson et al., NBS Circular 539, 1957).", "The measured refractive index is 1.619, for light polarised in the basal plane, on a powder (Swanson et al., NBS Circular 539, 1957).", "An index that is measured with visible or near-infrared light lies above its long-wavelength limit, and the more so the nearer the light is to the gap.", "Measured: refractive index 1.6205 (tetragonal, at 589 nm)."], "ground_state": {"method": "r²SCAN", "program": "dft", "energy_above_hull_meV_per_atom": 78, "magnetic_order": "none"}, "run_times": {"this_property": ["HSE06 single point (12 atoms, 16 k-points): 9 s on 16 vCPUs (AMD EPYC).", "HSE06 DFPT permittivity and Born charges with their ground state (12 atoms, 16 k-points, further k-points of its own for the field's response): 31 s on 16 vCPUs (AMD EPYC).", "Together these used 11 vCPU-minutes."]}}